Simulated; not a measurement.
{"formula": "Fe2TiSi", "space_group": "Fm-3m", "property": "Raman spectrum", "method": {"name": "harmonic modes at Γ, from force constants, Born charges and Raman tensors by perturbation theory in r²SCAN, with Placzek's formula for a powder's areas at 532 nm and 300 K, off resonance", "program": "The DFT code, with our own scripts for the modes, their symmetries and their areas", "known_error": "In our tests on 40 insulators, half of 110 measured Raman lines were met within 1.4%, and nine in ten within 7%; the line of largest area was the one that is measured strongest in 8 of 10 crystals (whose spectra we took from memory), and no efficiency was set against a measured one."}, "notes": ["The remaining notes are on the crystal's structure and ground state.", "In an intermetallic compound, boride, carbide or silicide of a transition metal, the gap in r²SCAN can be too wide as well as too narrow."], "caution": "Some of these results are doubtful; see the notes after them.", "values": {"lines_allowed_by_symmetry": 1, "strongest_line_cm-1": 329, "strongest_line_percent_of_area": 100, "strongest_line_efficiency_1e-9_per_cm_per_sr": 600, "total_efficiency_1e-9_per_cm_per_sr": 600, "lines": [{"frequency_cm-1": 329, "symmetry": "T2g", "area_percent_of_strongest": 100, "kinetic_energy_and_motion": "Fe 100%"}], "optical_modes_by_where_symmetry_allows_them": {"Raman": "T2g", "infrared": "2T1u"}, "mean_electronic_permittivity": 25.49}, "structure": {"cell": {"a": 5.644}, "sites": [["Fe", "8c", 0.25, 0.25, 0.25], ["Ti", "4a", 0, 0, 0], ["Si", "4b", 0.5, 0.5, 0.5]], "relaxed_in": "r²SCAN", "starting_structure": "a calculated one from the Materials Cloud three-dimensional crystals database, as copied in the data set Massive Atomic Diversity"}, "ground_state": {"method": "r²SCAN", "program": "dft", "energy_above_hull_meV_per_atom": 0, "magnetic_order": "none"}, "notes_on_the_results": {"notes": ["With a least direct gap of only 0.84 eV in r²SCAN, the Raman strengths are rough, and in our test a gap of 1.2 eV gave ZnO the wrong strongest line. They grow fast as a gap narrows, so any error in the gap shows in them, and a laser of 2.33 eV that is near the real gap, or above it, gives other strengths, by resonance.", "A separate calculation of its harmonic spectrum, by frozen waves, found no imaginary mode at its own wavevectors."]}, "run_times": {"this_property": ["r²SCAN DFPT Γ-point phonons, permittivity and Born charges with their ground state (4 atoms, 8×8×8 k-mesh, further k-points of its own for the field's response): 17 s on 4 vCPUs (AMD EPYC).", "r²SCAN DFPT Raman tensors and χ⁽²⁾ with their ground state (4 atoms, 6×6×6 k-mesh, 9×9×9 k-mesh for the density and further k-points of its own for the field's response): 35 s on 16 vCPUs (AMD EPYC).", "Together these used 10 vCPU-minutes."]}}